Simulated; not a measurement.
{"conductor": "Cu (fcc)", "boundary": "Σ3 (111)[1-10] symmetric tilt boundary (the coherent twin)", "disorientation_deg": 60, "series": ["The resistance of grain boundaries in Cu (fcc): symmetric tilt about [1-10]", "The resistance of grain boundaries in Cu (fcc): symmetric tilt about [11-2]", "The resistance of grain boundaries in Cu (fcc): twist on (111)", "The resistance of grain boundaries in Cu (fcc): the misorientation of the (111) twin, on other planes through [1-10]", "The resistance of the Σ3 (111)[1-10] symmetric tilt boundary in cubic conductors"], "method": "Landauer transmission at zero bias between two semi-infinite perfect crystals, from plane-wave PAW DFT in our DFT code, in r²SCAN, PBEsol and LAK (the meta-GGA of Lebeda, Aschebrock and Kümmel), all on one structure. The junction's potential comes from a slab of 23 atoms, with about 15 Å or more of each crystal, k-points that span 38 Å or more, a Gaussian smearing of 0.1 eV and no search for lower electronic states. The program then solved that slab again with Fermi–Dirac occupations at 300 K, on k-points that it chose for an error of 1% in the resistance (631 inequivalent ones in r²SCAN, where the table of runs counts the first run's). Each crystal's potential comes from a bulk run of its own. The plane waves fade out smoothly around 450 eV in r²SCAN, 360 eV in PBEsol and 570 eV in LAK. The conductance per area, G, is averaged over the electrons' energies at 300 K, with the atoms at rest, and is summed over 590 inequivalent k-points in r²SCAN, which the program refined. With G₁ and G₂ the perfect crystals' ballistic conductances, the specific resistance is 1/G − (1/G₁ + 1/G₂)/2, a formula that takes the arriving electrons' directions to be randomised. 1 fΩ m² is 10⁻¹⁵ Ω m².", "structure_found_by": "The clean boundary is flat, ordered and at 0 K. 3,379 trials on interatomic potentials, ranked by the learned potential PET-MAD, proposed its forms. r²SCAN relaxed the best in a periodic bicrystal, whose boundaries are about 12 Å apart, and this is the lowest that ended soundly, or the simplest that ties with it. It was then set between two perfect crystals at r²SCAN's lattice, which were held at the offset of that bicrystal's grains, and r²SCAN relaxed the 19 Å between them again, in a slab with about 7 Å or more of each.", "tests": "On 15 ordered grain boundaries in 11 conductors, 25 Å of each crystal in the slab changed the resistance by at most 0.5%. Relaxing a region about 10 Å thicker around each of those boundaries changed its resistance by at most 2%. As a second code, SIESTA with TBtrans repeated 200 of our smaller ordered boundaries in PBEsol, on the same structures and by the same formula. Of those, 95 had a guest, and 183 were drawn at random. It gave no result on 2 more. Our DFT code's whole resistance differed from SIESTA's by a median 1.3%, and by at most 20%.", "lab_check": "This method missed its lab check. As a share of what measured polycrystals show for each boundary crossed, which is itself uncertain by up to twofold, the median resistance of clean coincidence boundaries was about 90% in Al, 20% in Cu and 20% in Ni. Against less certain measurements it was about 50% in Au and 80% in Mo. Aluminium's coherent twin resisted 9 times as much as in its one measurement, in each of two programs. Earlier studies by this method missed too, as real boundaries in bulk metals resisted more than the calculated ones.", "results": {"r²SCAN": {"specific_resistance_fOhm_m2": 0.0266, "conductance_per_fOhm_m2": 1.084, "perfect_crystal's_ballistic_conductance_per_fOhm_m2": 1.12, "percent_of_channels_reflected": 2.88, "program's_estimate_of_the_k_sum's_error_in_the_conductance_percent": 0.2}, "PBEsol": {"specific_resistance_fOhm_m2": 0.0287, "conductance_per_fOhm_m2": 1.08, "perfect_crystal's_ballistic_conductance_per_fOhm_m2": 1.11, "percent_of_channels_reflected": 3.1, "program's_estimate_of_the_k_sum's_error_in_the_conductance_percent": 0.1}, "LAK": {"specific_resistance_fOhm_m2": 0.0271, "conductance_per_fOhm_m2": 1.083, "perfect_crystal's_ballistic_conductance_per_fOhm_m2": 1.12, "percent_of_channels_reflected": 2.94, "program's_estimate_of_the_k_sum's_error_in_the_conductance_percent": 0.1}}, "range_across_methods_as_percent_of_their_mean": 7.6, "resistivity_that_one_such_boundary_across_a_line_every_10_nm_would_add_uOhm_cm": {"r²SCAN": 0.266, "PBEsol": 0.287, "LAK": 0.271}, "the_boundary": {"about": "In r²SCAN, for the clean boundary in the periodic bicrystal. A bond joins atoms within 3.05 Å. An atom is disturbed if its neighbours lie, as a root mean square, over a tenth of the shortest bond from their places in either grain. So small an energy is sensitive to the k-points. ", "lattice_constants_A": [3.576, 3.576, 3.576], "energy_J_m2": 0.024, "excess_volume_A3_per_A2": 0.0, "repeat's_area_A2": 5.5, "the_boundary's_plane_is": "a mirror", "disturbed_atoms_per_nm2": 18.1, "net_bonds_missing_per_nm2": 0.0, "shortest_distances_A": {"bicrystal": {"Cu–Cu": 2.53}, "bulk": {"Cu–Cu": 2.53}}}, "its_electrons": {"method": "r²SCAN", "percent_reflected_at_0.15_eV_below_the_Fermi_level_at_it_and_0.15_eV_above": [3.3, 2.9, 2.5], "least_and_most_Bader_charge_e": {"between_the_crystals": {"Cu": [0.0, 0.0]}, "in_the_lower_crystal": {"Cu": 0.0}}}, "structure": {"repeat_in_the_plane_A": [[2.5284, 0.0, 0.0], [1.2642, 2.1896, 0.0]], "lower_crystal": {"fills_the_heights_below_A": 3.096, "vectors_A": [[1.2642, -2.1896, 0.0], [2.5284, 0.0, 0.0], [1.2642, -0.7299, 2.0644]], "atoms_A": [["Cu", 1.264, 0.0, 6.193]]}, "atoms_between_A": [["Cu", 2.528, 0.73, 4.129], ["Cu", 1.264, 0.0, 6.19], ["Cu", 1.264, 1.46, 8.255], ["Cu", 2.528, 0.73, 10.318], ["Cu", 1.264, 0.0, 12.386], ["Cu", 2.528, 0.73, 14.454], ["Cu", 1.264, 1.46, 16.516], ["Cu", 1.264, 0.0, 18.582], ["Cu", 2.528, 0.73, 20.643]], "upper_crystal": {"fills_the_heights_above_A": 21.675, "vectors_A": [[-1.2642, 2.1896, 0.0], [-2.5284, 0.0, 0.0], [-1.2642, 0.7299, 2.0644]], "atoms_A": [["Cu", 1.264, 0.0, 18.579]]}}, "run_times": ["r²SCAN relaxation between two leads, in our DFT code (15 atoms): 8 s on 16 vCPUs (AMD EPYC).", "r²SCAN transmission in our DFT code (23 atoms): 48 s on one H200.", "PBEsol transmission in our DFT code (23 atoms): 39 s on one H200.", "LAK transmission in our DFT code (23 atoms): 52 s on one H200."]}